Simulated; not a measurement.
{"formula": "BaYGa", "space_group": "Cmcm", "property": "relaxed structure and formation energy", "method": {"name": "r²SCAN+rVV10", "program": "dft", "known_error": "On layered crystals in our tests, it missed measured formation enthalpies by 0.08 eV per atom and volumes by 1.9% on average. Its competing phases and elements may have used any of our builds. Put on one zero, their energies agreed within 0.13 meV per atom in nine of ten, but about one magnetic run in fifty ended in another state."}, "notes": ["A learned potential took the relaxation's first steps, and DFT finished it. No distortion of lower symmetry was looked for, except any that an order of spins or orbitals brings, so the crystal may be unstable against one.", "In our tests the cohesive energies of 22 transition metals missed by 0.4 eV per atom on average, and a compound carries its elements' errors in proportion.", "The states at the Fermi level are averaged over about 0.1 eV.", "Our list of phases has no other structure of this formula, so none was compared."], "caution": "Some of these results are doubtful; see the notes after them.", "values": {"formation_energy_eV_per_atom": -0.411, "energy_above_hull_meV_per_atom": 104, "cohesive_energy_eV_per_atom": 3.61, "band_gap_eV": 0.0, "states_at_fermi_level_per_eV_per_atom": 0.57, "unenhanced_sommerfeld_coefficient_mJ_per_K2_per_mol_of_atoms": 1.34, "density_g_per_cm3": 4.47, "volume_Å3_per_atom": 36.64, "magnetic_order": "antiferromagnetic", "kind_of_order_is_decided_in_this_method": false, "net_moment_μB_per_formula_unit": 0.0, "dimensions_of_bonding": 2, "is_polar": false, "nearest_neighbours_Å": {"Ga–Ga": 2.63, "Y–Ga": 3.02, "Ba–Ga": 3.62}, "neighbours": {"Ba": "1 Ga at 3.62 Å, 4 Ba (2 at 4.08 and 2 at 4.28 Å) and 4 Y at 4.21 Å", "Y": "6 Ga (4 at 3.02 and 2 at 3.14 Å), 2 Y at 3.56 Å and 4 Ba at 4.21 Å [2 more Y at 4.08 Å]", "Ga": "2 Ga at 2.63 Å (101° apart), 6 Y (4 at 3.02 and 2 at 3.14 Å) and 1 Ba at 3.62 Å"}, "lowest_mixture_of_other_formulas": [{"formula": "YGa", "space_group": "Cmcm", "share_of_atoms": 0.667, "formation_energy_eV_per_atom": -0.773, "structure_is_from": "the Materials Project"}, {"formula": "Ba", "share_of_atoms": 0.333}], "energy_above_that_mixture_meV_per_atom": 104}, "structure": {"cell": {"a": 4.285, "b": 25.161, "c": 4.078}, "sites": [["Ba", "4c", 0, 0.1771, 0.25], ["Y", "4c", 0, 0.4421, 0.25], ["Ga", "4c", 0, 0.0331, 0.25]], "relaxed_in": "r²SCAN+rVV10", "before_relaxation": {"source": "a calculated one from the Alexandria database", "space_group": "Cmcm", "cell": {"a": 4.309, "b": 24.327, "c": 4.149}, "sites": [["Ba", "4c", 0, 0.1782, 0.25], ["Y", "4c", 0, 0.4393, 0.25], ["Ga", "4c", 0, 0.0355, 0.25]]}}, "notes_on_the_results": {"notes": ["The hull is built from a list of measured and predicted phases of these elements, in the same method. Most of those were relaxed by a learned potential and then loosely by DFT, which in a few left the potential's cell as it was. Unlike the crystal, the competing phases and elements weren't searched for opposed orders of spins that no one atom holds, which could lower some of them.", "The strongest bonds, judged by their lengths, form layers, and the shortest contact between those is Ba–Ba at 4.71 Å.", "The formation energy is relative to bcc Ba, hcp Y (ferromagnetic in r²SCAN+rVV10, unlike the real metal; the moments lower that metal by about 40 meV per Y atom) and α-Ga.", "The magnetic order is undecided, since the lowest states are too close to rank with confidence. Each spin is spread over several atoms or lies between them. The spin density's absolute value adds up to 1.00 μB per formula unit, and the moments within atomic spheres, without their signs, to 0.19. The state that counts as parallel spins has a net moment of 0.11 μB per formula unit, though part of that state's own spin density is opposed, so that its absolute value adds up to 1.02. DFT often gives a metal weak moments that the real one lacks, so this one's may not be real.", "Against the structure on which the magnetic orders were first compared, the lowest one's relaxation strains the crystal by up to 2.3%."]}, "run_times": {"relaxation_and_ground_state": ["The learned potential PET-MAD, first guess at the structure, which DFT may not use (6 atoms): 11 s on 4 vCPUs (AMD EPYC).", "r²SCAN+rVV10 single point, 7 runs (6 atoms): from 12 s (144 k-points, light settings) to 52 s (196 k-points, spin-polarised, light settings) on 4 vCPUs (Intel Xeon), summing to 4.3 min.", "r²SCAN+rVV10 single point, 5 runs (spin-polarised, light settings): from 15 s (12 atoms, 72 k-points) to 86 s (12 atoms, 98 k-points) on 16 vCPUs (Intel Xeon), summing to 3.9 min.", "r²SCAN+rVV10 relaxation, 4 runs (6 atoms): from 12 s (243 k-points, 6 steps) to 43 s (384 k-points, spin-polarised, 5 steps) on 16 vCPUs (Intel Xeon), summing to 1.7 min.", "r²SCAN+rVV10 single point, 12 runs (spin-polarised): from 10 s (6 atoms, 80 k-points, light settings) to 5.4 min (6 atoms, 960 k-points) on 4 vCPUs (Intel Xeon), summing to 17 min.", "r²SCAN+rVV10 relaxation, 2 runs (6 atoms, spin-polarised): 3.5 min (243 k-points, 6 steps) and 5.3 min (384 k-points, 5 steps) on 4 vCPUs (Intel Xeon).", "r²SCAN+rVV10 single point with band energies (6 atoms, 384 k-points, bands at 198 k-points, spin-polarised): 4.3 min on 4 vCPUs (Intel Xeon).", "Together these used 3.8 vCPU-hours."]}}